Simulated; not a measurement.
{"step": "Ni(acac)2* → Ni(acac)* + acac*", "covered_by": "CH3CH(CH2)CH3*, 3 in the cell, or 1.8 a nm²", "abbreviations": {"CH3CH(CH2)CH3": "isobutyl, C4H9", "acac": "acetylacetonate, C5H7O2"}, "face": "NiAl(110)", "about": "Part of a network of reactions for the thermal atomic layer deposition of NiAl on itself. The slab was cut from the crystal at rev-vdW-DF2's lattice (a = 2.881 Å), and is 6.2 Å thick, with its lowest 50% of atoms held and Al and Ni outermost. In rev-vdW-DF2 it had the lowest surface energy of 8 endings of 5 low-index faces that aren't polar, each in its smallest cell, at chemical potentials midway between those of the film's equilibria with its two neighbouring solids. In rev-vdW-DF2's tests of this slab with Cl, CO and an adatom, a finer k-mesh than the energies' moved an energy of adsorption by up to 0.02 eV (1.2%), a wider cell (where the site was the same) by 0.01 eV (1.1%), and more held layers by 0.04 eV (2.9%), where the percentages are of those energies' mean size.", "method": "Plane-wave PAW DFT in our DFT code. rev-vdW-DF2 made the structures and vibrations, from starts that learned potentials proposed, and r²SCAN+rVV10, optB88-vdW and RPBE are single points on those structures. optB88-vdW is close kin to rev-vdW-DF2, so their agreement shows little. RPBE has no dispersion, so it binds large fragments too weakly, to the slab and to each other. A star marks what is adsorbed. Energies are electronic, with no zero-point energy unless they say so. PET-MAD ran with D3 dispersion. The slab is Al56Ni56, with its lowest 56 atoms held, in a cell of 1.64 nm² by 25 Å, with a dipole correction. Its k-mesh is 2×2 shifted for structures and 3×3 for energies, which are extrapolated from a Gaussian smearing of 0.2 eV. Each energy had a search for lower electronic states. rev-vdW-DF2's also tested for a magnet, and the other methods have spin only where it found one. In a bond or a structure the slab's atoms are marked (s) and the layer's (l), and z is from the slab's highest atom under the layer alone. Atoms count as bonded within 1.22 times the sum of their covalent radii plus 0.1 Å, and hollows of different stacking aren't told apart. Wavenumbers are with the slab held still, so by the reduced mass the stretch of a bond to one of its atoms is too low, by up to about half where that atom is much the lighter. The layer is held still too, so the stretch of a heavy atom's bond to one of its light atoms can be several times too low. The layer's copies are spectators, and whatever the equation names is added to them. Every structure has that same count, which stay whole on the slab but are arranged anew, and its energy is taken against the layer alone, as its own search arranged it, which needn't be the lowest way. What is added can squeeze the spectators into the rest of a small cell, which can cost more than on a wide face at this coverage. Only a metal atom that is added, bare or in a complex, may bond to spectators, and not if one of its ligands is their like. Any other bond to one counts as another species, and so as another step. Whether such a layer would form, or last at a process's temperature, isn't tested here. Each reactant and product is at its lowest found, in a cell of its own with the whole layer. But Ni(acac)2* was sought by landing the free molecule, so a lower form may lie behind a barrier. A path may pass through such a form, and the values still count from the given one.", "the_layer_alone_in_rev-vdW-DF2": {"copies_by_their_bonds": {"C to 1 Al": 2, "C to 1 Al and 1 Ni": 1}}, "search": "The learned potential PET-MAD began 32 scans, tried tops in 144 further arrangements of the spectators, and refined the lowest. Another search began from a low pose of Ni(acac)2* that DFT had relaxed. DFT tried only the lowest few paths, and a lower one may exist. Moves between sites, of the spectators too, are taken to be faster than the step.", "known_errors": ["Against 15 barriers of small molecules on Ru, Rh, Ir and NiAl, derived from measurements (three are those of functionals that match molecular beams, one of them RPBE), the mean absolute error was 0.41 eV (46% of the mean size) in rev-vdW-DF2, 0.50 (55%) in r²SCAN+rVV10, 0.35 (39%) in optB88-vdW and 0.16 (18%) in RPBE. On average rev-vdW-DF2 put the 7 from the gas 0.56 eV (77%) too low, the 5 splittings on the surface 0.29 eV (31%) too low and the 3 recombinations 0.28 eV (22%) too high. In rev-vdW-DF2, 29 differences between them of over 0.2 eV (0.87 on average) were 58% off, and 86% had the right sign. So rev-vdW-DF2 missed our pass mark (0.2 eV and 25%, with differences under 50% off and 85% right in sign). RPBE met it. Trends between faces are barely tested. No measured case had a halogen, a precursor or a large ligand, or was on Mo or a silicide.", "In all 26 whole reactions that were checked against tabulated enthalpies (of metal halides, carbonyls and RuO₄), all four methods put the way from the gaseous precursor to the film too far uphill, by a mean 1.6 to 1.9 eV a molecule (47% to 57% of the mean size). Their spread doesn't show this error, and how it's shared among the steps is unknown.", "That check is of clean faces. Among spectators only two values were checked, water's binding among O on Ru and CO's barrier to burning among O on Rh (with 0.44 of a layer, against the measured 0.5), and the mean absolute error was 0.18 eV (20% of the mean size) in rev-vdW-DF2, 0.33 (37%) in r²SCAN+rVV10, 0.18 (21%) in optB88-vdW and 0.27 (30%) in RPBE. These are too few for a pass.", "A lower arrangement may exist. A fragment that is no step's reactant has seldom had such a start.", "Of 161 random states and tops on covered faces, a search twice as long from another seed found one lower by over 0.1 eV for 29 (18%), by 1.12 eV at most, and only a higher one for 25. It found one for 1 of the 2 that had none.", "In 14 random cases with no spin in the narrower cells, VASP's r²SCAN+rVV10 gave the saddles' heights over their two ends within 0.008 eV of this program's on average (1.0% of their mean size), and 0.04 eV at worst."], "outcome": "On the lowest proposed path DFT found no saddle, and its start relaxed straight to the products. The top is no stationary point: DFT relaxed it with its reacting coordinates held where PET-MAD's path was highest, and with springs on any other bond within the adsorbate that was about to part. Its distances from the slab were held too, as a first relaxation slid away from that point or was otherwise unsound.", "top_above_the_reactants_eV": {"covered": {"rev-vdW-DF2": 0.41, "r²SCAN+rVV10": 0.7, "optB88-vdW": 0.46, "RPBE": 0.71, "range": "0.30 eV, 53% of their mean size (0.29 eV without RPBE)"}, "clean": {"rev-vdW-DF2": 0.27, "r²SCAN+rVV10": 0.33, "optB88-vdW": 0.24, "RPBE": 0.38}}, "top_above_the_free_molecule_eV": {"covered": {"rev-vdW-DF2": -1.53, "r²SCAN+rVV10": -1.74, "optB88-vdW": -1.93, "RPBE": 1.14, "range": "3.07 eV, 194% of their mean size (0.40 eV without RPBE)", "signs": "differ, but only by RPBE's"}, "clean": {"rev-vdW-DF2": -1.5, "r²SCAN+rVV10": -2.02, "optB88-vdW": -1.79, "RPBE": 0.45}}, "entrance": "PET-MAD pressed the molecule through the layer onto the slab and lifted it off in several ways, and DFT relaxed only the highest point of the lowest one or two, with the height of its centre held and springs that keep its bonds from stretching far, which can raise it. A point whose layer then moved by over 0.8 Å is passed over, so the easiest way in may be lower. It lay 5.8 Å from the slab, and at -0.10 eV against the free molecule in rev-vdW-DF2. So no clear barrier over the gas was seen, but the potential may hide one further in. The layer moved by up to 0.4 Å in that relaxation, so a point further in may lie higher.", "rates": {"about": "By transition-state theory, at kT/h over the highest in free energy of the top and the two sides, with no tunnelling, diffusion or count of equivalent paths. Where two fragments meet, a constant is per site, and is to be multiplied by both coverages. The adsorbate's atoms vibrate harmonically on a rigid slab, with imaginary modes and those under 50 cm⁻¹ raised to that, which understates the entropy of what is loosely bound. They leave out the layer's own vibrations and the entropy of its arrangements. The products apart have no energy here, so no rise to them is counted.", "°C": [200, 300, 400], "forward": {"rev-vdW-DF2_zero_point_change_to_the_top_eV": -0.03, "rev-vdW-DF2_prefactor_over_the_top_at_300_°C_per_s": "1.8e+12", "log10_rate_constant_per_s": {"rev-vdW-DF2": [8.2, 8.9, 9.4], "r²SCAN+rVV10": [5.1, 6.4, 7.3], "optB88-vdW": [7.6, 8.4, 9.0], "RPBE": [5.0, 6.3, 7.2], "range": [3.2, 2.6, 2.2], "range_without_RPBE": [3.1, 2.5, 2.1]}}, "from_the_gas": {"about": "Of an ideal gas that is trapped at every collision, and then either leaves or takes this step, on 15 sites a nm². It assumes a free way to where the path begins, which may be a ready hole in the layer, so the real chance may be orders of magnitude lower.", "collisions_per_site_and_s_at_10_Pa": [5000.0, 4600.0, 4200.0], "log10_chance_per_collision_if_the_way_in_is_free": {"rev-vdW-DF2": [0.0, 0.0, 0.0], "r²SCAN+rVV10": [0.0, 0.0, 0.0], "optB88-vdW": [0.0, 0.0, 0.0], "RPBE": [-18.4, -16.2, -14.7], "range": [18.4, 16.2, 14.7], "range_without_RPBE": [0.0, 0.0, 0.0]}}}, "in_rev-vdW-DF2": {"apart": {"Ni(acac)2*": "Ni to 2 Al and 2 Ni; O to 1 Al (×2)"}, "along_the_path": {"top": {"eV_against_the_top_on_the_structures_mesh": 0.0, "parting_Ni1–O15_Å": 1.99, "bonded": "Ni to 1 Al and 1 Ni; O to 1 Al (×3)"}, "after": {"eV_against_the_top_on_the_structures_mesh": -0.82, "parting_Ni1–O15_Å": 3.33, "bonded": "Ni to 2 Al and 2 Ni; O to 1 Al (×3)"}}, "at_the_top": {"bonds_to_the_slab_Å": {"Ni1–Ni(s)": [2.38], "Ni1–Al(s)": [2.44], "O7–Al(s)": [1.92], "O15–Al(s)": [1.92], "O21–Al(s)": [1.95]}, "own_bonds_Å": {"C2–C6": 1.49, "C6–O7": 1.28, "C6–C8": 1.41, "C8–C10": 1.39, "C10–C11": 1.49, "Ni1–O15": 1.99, "C10–O15": 1.33, "C16–C20": 1.5, "Ni1–O21": 2.05, "C20–O21": 1.32, "C20–C22": 1.38, "C22–C24": 1.43, "C24–C25": 1.49, "Ni1–O29": 1.89, "C24–O29": 1.27}, "bader_charge_e": -1.51, "bader_charges_e": {"Ni1": 0.4, "C2": 0.0, "C6": 0.75, "O7": -1.31, "C8": -0.03, "C10": 0.63, "C11": 0.0, "O15": -1.29, "C16": -0.0, "C20": 0.63, "O21": -1.28, "C22": -0.05, "C24": 0.8, "C25": 0.01, "O29": -1.13}, "work_function_eV": {"the_layer_alone": 4.25, "with_it": 3.6}, "moment_of_the_cell_μB": 0.58, "wavenumbers_cm-1": "38 51 61 72 75 83 100 109 117 125 132 139 142 145 163 163 176 191 201 209 217 234 270 300 303 385 411 415 438 482 510 513 553 607 617 625 664 779 810 906 911 934 936 987 993 996 999 1002 1006 1012 1013 1164 1172 1242 1251 1322 1335 1338 1343 1344 1356 1379 1395 1401 1405 1409 1417 1420 1426 1452 1491 1532 1559 2820 2872 2873 2919 2962 2964 2978 2994 3033 3035 3036 3037 3096 3098", "to_the_nearest_spectators_Å": ["H9–H(l) 2.27", "H4–H(l) 2.33", "H19–H(l) 2.33"], "structure_Å": "Ni1 0.00 0.00 1.71; C2 -4.44 0.20 3.42; H3 -4.34 1.30 3.48; H4 -5.27 0.00 2.72; H5 -4.69 -0.21 4.40; C6 -3.19 -0.38 2.84; O7 -2.71 0.17 1.79; C8 -2.62 -1.57 3.35; H9 -3.11 -2.00 4.23; C10 -1.56 -2.28 2.82; C11 -1.19 -3.63 3.33; H12 -0.18 -3.60 3.77; H13 -1.90 -4.01 4.07; H14 -1.13 -4.34 2.48; O15 -0.79 -1.82 1.83; C16 -0.66 4.03 3.16; H17 -1.75 3.92 3.25; H18 -0.26 4.53 4.06; H19 -0.48 4.66 2.27; C20 -0.03 2.69 2.96; O21 -0.51 1.98 1.95; C22 1.03 2.25 3.73; H23 1.43 2.97 4.44; C24 1.67 0.98 3.70; C25 3.04 0.82 4.27; H26 3.76 0.82 3.42; H27 3.33 1.63 4.95; H28 3.13 -0.15 4.78; O29 1.19 -0.07 3.17; Al(s) 1.54 -0.69 -0.05; Ni(s) -0.88 0.11 -0.50; Al(s) -3.22 0.88 0.08; Al(s) -0.77 -2.42 0.01; Al(s) -0.82 2.52 0.10; H(l) -4.73 -3.47 3.59; H(l) -6.37 2.02 2.32; H(l) -0.36 6.98 2.36"}}, "notes": ["The clean face's top is no saddle.", "The two faces' tops are bound in unlike ways, so their difference includes a change of path.", "In RPBE the reactant lies above the free molecule at this structure, so barriers and rates from that state mean little there."], "notes_on_the_results": {"doubts": ["Another path has a saddle in rev-vdW-DF2, at +0.20 eV from this top."]}, "run_times": ["a search for a fragment's layers with the learned potential PET-MAD (255 atoms): 14,221 s on 16 vCPUs (Intel Xeon).", "anneals by molecular dynamics, and relaxations with a learned potential, and not DFT (151 atoms): 78 s on one shared H100.", "relaxations with a learned potential, and not DFT (151 atoms): 2 s on one shared H100.", "rev-vdW-DF2 relaxation of a slab in our DFT code, 4 runs (151 atoms): 219 to 571 s each on 16 vCPUs (AMD EPYC, Intel Xeon).", "rev-vdW-DF2 single point on a slab in our DFT code, with a search for lower electronic states, 2 runs (151 atoms): 136 to 860 s each on 16 vCPUs (Intel Xeon).", "a search for a fragment's poses with the learned potential PET-MAD (141 atoms): 1,424 s on 16 vCPUs (AMD EPYC).", "a search for a step's saddles with the learned potential PET-MAD, 3 runs (141 to 180 atoms): 4,232 to 4,786 s each on 16 vCPUs (AMD EPYC, Intel Xeon).", "a search for a fragment's poses among spectators with the learned potential PET-MAD (180 atoms): 2,268 s on 16 vCPUs (AMD EPYC).", "rev-vdW-DF2 search for a saddle and its ends in our DFT code, with the learned potential PET-MAD choosing the steps, 3 runs (180 atoms): 4,978 to 12,677 s each on 16 vCPUs (Intel Xeon).", "r²SCAN+rVV10 single point on a slab in our DFT code, with a search for lower electronic states (151 atoms): 260 s on 16 vCPUs (AMD EPYC).", "optB88-vdW single point on a slab in our DFT code, with a search for lower electronic states (151 atoms): 206 s on 16 vCPUs (Intel Xeon).", "RPBE single point on a slab in our DFT code, with a search for lower electronic states (151 atoms): 88 s on 16 vCPUs (Intel Xeon).", "rev-vdW-DF2 relaxation of a held top in our DFT code, with the learned potential PET-MAD choosing the steps (180 atoms): 1,215 s on 16 vCPUs (Intel Xeon).", "rev-vdW-DF2 single point on a slab in our DFT code, with a search for lower electronic states (180 atoms): 333 s on 32 vCPUs (AMD EPYC).", "r²SCAN+rVV10 single point on a slab in our DFT code, with a search for lower electronic states (180 atoms): 335 s on 32 vCPUs (AMD EPYC).", "optB88-vdW single point on a slab in our DFT code, with a search for lower electronic states (180 atoms): 240 s on 32 vCPUs (AMD EPYC).", "RPBE single point on a slab in our DFT code, with a search for lower electronic states (180 atoms): 404 s on 32 vCPUs (Intel Xeon).", "rev-vdW-DF2 force constants of an adsorbate by finite differences in our DFT code, 5 runs (180 atoms): 1,760 to 5,200 s each on 16 vCPUs (AMD EPYC, Intel Xeon)."]}